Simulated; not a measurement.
{"formula": "Rb2TiSi3O9", "space_group": "P6_3/m", "property": "orbital make-up of the electronic states", "method": {"name": "r²SCAN, with Löwdin's projections of the states", "program": "our DFT code", "known_error": "In our tests on 61 crystals, our DFT code and VASP agreed within 0.05 eV on a centre and 1 point on a share nine times in ten, but another choice of orbitals often changes a share by 10 to 60% of itself, and typically moves a centre by 0.1 eV, or by 0.3 for an early metal's d and 0.7 for a metal's p."}, "notes": ["Our DFT code projects the states on free atoms' orbitals, made orthogonal by Löwdin's method, and our own script averages over energy, so counts and shares are approximate.", "A shell's centre is the mean energy of the middle 80% of its filled states, over all its element's atoms, and its marks are the means around their 10% and 90% points. Its count includes its share of the bonds, so a formally empty shell has one too.", "What a shell has below the lowest energy that is counted, as in the 2s bands of N, O and F, is left out, so its count can be short.", "Energies are from the valence-band top, and states are counted down to −12 eV, or −17 for Rb 4p. A shell may have gaps between its marks, so its centre is a mean and needn't be a level. Weight in a distant band can pull a mark far out, and the centre too.", "The shares of the highest filled and the lowest empty state are means over any states that are degenerate with them. Those within 0.3 eV can differ, since a flatter band nearby can outweigh that state.", "The rest of the states lies in shells that aren't named, such as most elements' outer s, or in no orbital, as between the atoms. Most metals' empty p shells aren't projected on, so their neighbours' counts and shares take in part of that weight.", "These states are calculated without spin–orbit coupling, which would split Rb 4p.", "The remaining notes are on the crystal's structure and ground state.", "In a wide-gap oxide of Ti, V, Nb, Ta, Mo or W, the gap in r²SCAN is typically 0 to 15% below the measured edge of absorption, by our tests."], "structure": {"cell": {"a": 6.905, "c": 9.99}, "sites": [["Rb", "4f", "1/3", "2/3", 0.0586], ["Ti", "2b", 0, 0, 0], ["Si", "6h", 0.3783, 0.1371, 0.25], ["O", "6h", 0.4962, 0.4117, 0.25], ["O", "12i", 0.0344, 0.788, 0.613]], "relaxed_in": "r²SCAN", "starting_structure": "a measured one from the Crystallography Open Database"}, "values": {"filled_shells": {"Rb 4p": {"electrons_per_atom": 6.0, "centre_eV": -8.71, "lower_mark_eV": -9.0, "upper_mark_eV": -8.5}, "Ti 3d": {"electrons_per_atom": 1.9, "centre_eV": -3.28, "lower_mark_eV": -5.1, "upper_mark_eV": -1.5}, "Si 3p": {"electrons_per_atom": 0.9, "centre_eV": -4.36, "lower_mark_eV": -7.1, "upper_mark_eV": -1.6}, "O 2p": {"electrons_per_atom": 5.1, "centre_eV": -2.53, "lower_mark_eV": -5.9, "upper_mark_eV": -0.5}}, "shares_within_0.3_eV_of_the_valence_band_top_percent": {"O 2p": 97, "Ti 3d": 1, "the rest": 2}, "shares_within_0.3_eV_of_the_conduction_band_bottom_percent": {"Ti 3d": 82, "O 2p": 12, "Si 3p": 3, "the rest": 4}, "shares_of_the_highest_filled_state_percent": {"O 2p": 97, "Ti 3d": 1, "the rest": 2}, "shares_of_the_lowest_empty_state_percent": {"Ti 3d": 83, "O 2p": 7, "Si 3p": 5, "the rest": 5}}, "ground_state": {"method": "r²SCAN", "program": "our DFT code", "energy_above_hull_meV_per_atom": 0, "magnetic_order": "none"}, "notes_on_the_results": {"notes": ["The highest energy at which Rb 4p holds most of the states is −8.49 eV, and the next band begins 0.65 eV above that."]}, "run_times": {"this_property": ["Our DFT code, r²SCAN single point with density of states (30 atoms, 75 k-points, 600-point k-mesh for the density of states): 31 s on 16 vCPUs (AMD EPYC)."]}}